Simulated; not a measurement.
{"series": "Scattering at the faces of NiAl (CsCl type), with one adsorbed S in the cell", "what_changes": "the face", "about": "These values are gathered from the members' own records, and the series may have further members that aren't given here. A pair of members is compared in the methods that have both. The methods disagree on it if two put it in opposite orders, each by more than any stated margin, and it's otherwise too close to tell if one is within that margin. Signs are counted likewise. A percentage is null where the mean size is within the margin. Agreement between methods doesn't show that they're right.", "quantities": [{"quantity": "the defect's cross-section, in Å²", "methods_and_checks": ["Plane-wave PAW DFT in the DFT code gave the probabilities with which the face reflects each Bloch state at the Fermi level of a half-infinite crystal into each other one. Boltzmann's equation then gave what that costs a current along the face, with the crystal's own band velocities and one mean free path for all states. Nothing is fitted. Structures were relaxed in r²SCAN (with rVV10 under a sheet), in cells about 1 nm wide, but for steps and ordered layers. A learned potential first relaxed any defects and roughness, and annealed or melted any cover that was laid at random, which may have ordered. All methods share those structures. Faces and their endings were chosen by their geometry, and not by their energies. drift_lost is 0 for a face that keeps every electron's velocity along it, and 1 for a diffuse one, and it passes 1 where electrons are turned back. One minus it is the specularity that gives a thick film the same resistivity under Fuchs' boundary condition on this crystal's own Fermi surface. That isn't the one that the free-electron formula would fit, nor the share that keeps its wavevector. The added resistivity times the thickness is for one such face on a film that is much thicker than the mean free path, and doesn't depend on that path. Both are means over the current's directions in the face, unless one is named. A point defect's cross-section is the rise in drift_lost over the flat bare face's, times the area for each defect. The atoms are frozen. Left out are roughness on scales beyond the cell, any conduction by surface states or by a covering layer itself, collisions while an electron lingers at the face, and a thin film's own quantised bands. This method missed its lab check. The main method differed from 14 measured rises in resistivity of thin single-crystal films, of 6 elemental metals, by a factor of 1.8 on average (all too low), with a guessed roughness or cover and the other face diffuse. In the one magnet it was over fourfold too low. It differed from 12 measured effects of covering or roughening a face by a factor of 2.0 on average, and on differences between one metal's covers did hardly better than predicting none. Nearly all of those measurements are from one laboratory. No compound has a firm check. Earlier calculations of scattering at faces missed too. For adsorbates in eight small cells, a cutoff of 570 eV, a thicker slab and a denser self-consistent mesh each moved drift_lost by at most 1.5%, four times the summed k-points by at most 3% (but one bare face's by 7%), and a deeper and finer relaxation by at most 6%. Cells 1.5 times as wide moved it by at most 3% for four rough faces and by +13% for an oxidised one, and raised four lone adsorbates' cross-sections by 0 to 23%. A smearing of 0.2 eV can itself change a face's reflections. Quantum wave packets, in tight-binding models fitted to DFT, were run on wide unrelaxed films 4 to 10 nm thick, with a lifetime of 15 fs. Their rise over the bulk's resistivity was the following multiple of this model's for the same finite film: 1.07 to 1.4 for rough Cu(111) and Cu(100), 1.4 to 1.6 for rough Rh(111), 1.6 to 2.4 for rough Mo(100), 0.8 to 0.9 for flat Cu(111), 1.2 to 1.3 for flat Rh(111), and 1.6 to 1.9 for flat Mo(100). On flat Cu(100) they gave a rise of 2 to 4%, where this model gives under 0.5%."], "members": [{"member": "NiAl(100), ending in Al", "note": "It has one in each 131 Å².", "r²SCAN": 22.4, "PBEsol": 22.1, "LAK": 21.6}, {"member": "NiAl(110)", "note": "It has one in each 93 Å².", "r²SCAN": 30.8, "PBEsol": 31.4, "LAK": 29.0}], "agreement": {"margin": 1.5, "all methods": {"on_each_member's_sign": {"agree": 2, "disagree": 0}, "on_each_pair's_order": {"agree": 1, "disagree": 0}}, "PBEsol against r²SCAN": {"on_each_member's_sign": {"agree": 2, "disagree": 0}, "on_each_pair's_order": {"agree": 1, "disagree": 0}, "mean_difference": 0.15, "mean_absolute_difference_as_percent_of_the_mean_size": 1.7, "mean_absolute_difference_in_changes_between_members_as_percent_of_their_mean_size": 10.7}, "LAK against r²SCAN": {"on_each_member's_sign": {"agree": 2, "disagree": 0}, "on_each_pair's_order": {"agree": 1, "disagree": 0}, "mean_difference": -1.3, "mean_absolute_difference_as_percent_of_the_mean_size": 4.9, "mean_absolute_difference_in_changes_between_members_as_percent_of_their_mean_size": 11.9}}}, {"quantity": "the rise in resistivity times thickness for one defect on each nm², in µΩ cm nm", "methods_and_checks": ["Plane-wave PAW DFT in the DFT code gave the probabilities with which the face reflects each Bloch state at the Fermi level of a half-infinite crystal into each other one. Boltzmann's equation then gave what that costs a current along the face, with the crystal's own band velocities and one mean free path for all states. Nothing is fitted. Structures were relaxed in r²SCAN (with rVV10 under a sheet), in cells about 1 nm wide, but for steps and ordered layers. A learned potential first relaxed any defects and roughness, and annealed or melted any cover that was laid at random, which may have ordered. All methods share those structures. Faces and their endings were chosen by their geometry, and not by their energies. drift_lost is 0 for a face that keeps every electron's velocity along it, and 1 for a diffuse one, and it passes 1 where electrons are turned back. One minus it is the specularity that gives a thick film the same resistivity under Fuchs' boundary condition on this crystal's own Fermi surface. That isn't the one that the free-electron formula would fit, nor the share that keeps its wavevector. The added resistivity times the thickness is for one such face on a film that is much thicker than the mean free path, and doesn't depend on that path. Both are means over the current's directions in the face, unless one is named. A point defect's cross-section is the rise in drift_lost over the flat bare face's, times the area for each defect. The atoms are frozen. Left out are roughness on scales beyond the cell, any conduction by surface states or by a covering layer itself, collisions while an electron lingers at the face, and a thin film's own quantised bands. This method missed its lab check. The main method differed from 14 measured rises in resistivity of thin single-crystal films, of 6 elemental metals, by a factor of 1.8 on average (all too low), with a guessed roughness or cover and the other face diffuse. In the one magnet it was over fourfold too low. It differed from 12 measured effects of covering or roughening a face by a factor of 2.0 on average, and on differences between one metal's covers did hardly better than predicting none. Nearly all of those measurements are from one laboratory. No compound has a firm check. Earlier calculations of scattering at faces missed too. For adsorbates in eight small cells, a cutoff of 570 eV, a thicker slab and a denser self-consistent mesh each moved drift_lost by at most 1.5%, four times the summed k-points by at most 3% (but one bare face's by 7%), and a deeper and finer relaxation by at most 6%. Cells 1.5 times as wide moved it by at most 3% for four rough faces and by +13% for an oxidised one, and raised four lone adsorbates' cross-sections by 0 to 23%. A smearing of 0.2 eV can itself change a face's reflections. Quantum wave packets, in tight-binding models fitted to DFT, were run on wide unrelaxed films 4 to 10 nm thick, with a lifetime of 15 fs. Their rise over the bulk's resistivity was the following multiple of this model's for the same finite film: 1.07 to 1.4 for rough Cu(111) and Cu(100), 1.4 to 1.6 for rough Rh(111), 1.6 to 2.4 for rough Mo(100), 0.8 to 0.9 for flat Cu(111), 1.2 to 1.3 for flat Rh(111), and 1.6 to 1.9 for flat Mo(100). On flat Cu(100) they gave a rise of 2 to 4%, where this model gives under 0.5%."], "members": [{"member": "NiAl(100), ending in Al", "note": "It has one in each 131 Å².", "r²SCAN": 2.55, "PBEsol": 2.53, "LAK": 2.44}, {"member": "NiAl(110)", "note": "It has one in each 93 Å².", "r²SCAN": 4.27, "PBEsol": 4.32, "LAK": 4.04}], "agreement": {"margin": 0.2, "all methods": {"on_each_member's_sign": {"agree": 2, "disagree": 0}, "on_each_pair's_order": {"agree": 1, "disagree": 0}}, "PBEsol against r²SCAN": {"on_each_member's_sign": {"agree": 2, "disagree": 0}, "on_each_pair's_order": {"agree": 1, "disagree": 0}, "mean_difference": 0.015, "mean_absolute_difference_as_percent_of_the_mean_size": 1.0, "mean_absolute_difference_in_changes_between_members_as_percent_of_their_mean_size": 4.1}, "LAK against r²SCAN": {"on_each_member's_sign": {"agree": 2, "disagree": 0}, "on_each_pair's_order": {"agree": 1, "disagree": 0}, "mean_difference": -0.17, "mean_absolute_difference_as_percent_of_the_mean_size": 5.0, "mean_absolute_difference_in_changes_between_members_as_percent_of_their_mean_size": 7.0}}}]}